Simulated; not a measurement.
{"formula": "La2Pt3Zn4Ga", "space_group": "P-4m2", "property": "Bader charges", "method": {"name": "r²SCAN, with Bader's analysis of the density", "program": "our DFT code", "known_error": "In our tests on over 100 crystals, our DFT code's and VASP's mean charges of an element differed by 0.01 e in the median, and by about 0.3 e at most, in perchlorates, where our DFT code's match a calculation with all the electrons."}, "notes": ["Sites are numbered by element in the order of the structure's list, and are given only where an element's atoms differ by 0.05 e or more.", "A Bader charge is not an oxidation state: in a salt it's usually smaller, and in an alloy it also counts how the atoms share the space.", "Our own script averages the atoms' charges, and gives any maximum of the density on a bond between two like atoms of a non-metal or metalloid to those atoms.", "Electrons between the atoms, as in an electride, count as an atom's unless the density has a maximum there.", "The values leave out spin–orbit coupling."], "values": {"mean_charges_e": {"La": 1.64, "Pt": -1.33, "Zn": 0.18, "Ga": -0.02}, "charges_of_unlike_sites_e": {"Pt1": -1.18, "Pt2": -1.41, "Zn1": 0.32, "Zn2": 0.32, "Zn3": 0.04}, "mean_basin_volumes_Å3": {"La": 21.4, "Pt": 25.2, "Zn": 14.3, "Ga": 17.4}}, "structure": {"cell": {"a": 4.168, "c": 11.114}, "sites": [["La", "2g", 0, 0.5, 0.2507], ["Pt", "1a", 0, 0, 0], ["Pt", "2g", 0, 0.5, 0.6373], ["Zn", "1c", 0.5, 0.5, 0.5], ["Zn", "1d", 0, 0, 0.5], ["Zn", "2g", 0, 0.5, 0.8673], ["Ga", "1b", 0.5, 0.5, 0]], "relaxed_in": "r²SCAN", "starting_structure": "a calculated one from the Alexandria database"}, "ground_state": {"method": "r²SCAN", "program": "our DFT code", "energy_above_hull_meV_per_atom": 58, "magnetic_order": "none"}, "run_times": {"this_property": ["Our DFT code, r²SCAN single point with Bader charges (10 atoms, 432 k-points): 63 s on 4 vCPUs (Intel Xeon)."]}}